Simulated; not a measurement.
{"fragment": "HF", "formula": "HF", "covered_by": "F*, 10 in the cell, or 10.3 a nm²", "face": "CsCl-type RuSi(110)", "about": "Part of a network of reactions for the thermal atomic layer deposition of RuSi on itself. The slab was cut from the crystal at rev-vdW-DF2's lattice (a = 2.931 Å), and is 6.3 Å thick, with its lowest 50% of atoms held and Ru and Si outermost. In rev-vdW-DF2 it had the lowest surface energy of 8 endings of 5 low-index faces that aren't polar, each in its smallest cell, at chemical potentials midway between those of the film's equilibria with its two neighbouring solids. In rev-vdW-DF2's tests of this slab with Cl, CO and an adatom, a finer k-mesh than the energies' moved an energy of adsorption by up to 0.03 eV (1.5%), a wider cell (where the site was the same) by 0.02 eV (1.1%), and more held layers by 0.04 eV (2.2%), where the percentages are of those energies' mean size. The film is taken to be this form of the crystal, though it may grow in another, or be amorphous.", "method": "Plane-wave PAW DFT in our DFT code. rev-vdW-DF2 made the structures and vibrations, from starts that learned potentials proposed, and r²SCAN+rVV10, optB88-vdW and RPBE are single points on those structures. optB88-vdW is close kin to rev-vdW-DF2, so their agreement shows little. RPBE has no dispersion, so it binds large fragments too weakly, to the slab and to each other. A star marks what is adsorbed. Energies are electronic, with no zero-point energy unless they say so. PET-MAD ran with D3 dispersion. The slab is Ru32Si32, with its lowest 32 atoms held, in a cell of 0.97 nm² by 22.5 Å, with a dipole correction. Its k-mesh is 2×2 shifted for structures and 3×3 for energies, which are extrapolated from a Gaussian smearing of 0.2 eV. Each energy had a search for lower electronic states. rev-vdW-DF2's also tested for a magnet, and the other methods have spin only where it found one. In a bond or a structure the slab's atoms are marked (s) and the layer's (l), and z is from the slab's highest atom under the layer alone. Atoms count as bonded within 1.22 times the sum of their covalent radii plus 0.1 Å, and hollows of different stacking aren't told apart. Wavenumbers are with the slab held still, so by the reduced mass the stretch of a bond to one of its atoms is too low, by up to about half where that atom is much the lighter. The layer is held still too, so the stretch of a heavy atom's bond to one of its light atoms can be several times too low. The layer's copies are spectators, and whatever the equation names is added to them. Every structure has that same count, which stay whole on the slab but are arranged anew, and its energy is taken against the layer alone, as its own search arranged it, which needn't be the lowest way. What is added can squeeze the spectators into the rest of a small cell, which can cost more than on a wide face at this coverage. Only a metal atom that is added, bare or in a complex, may bond to spectators, and not if one of its ligands is their like. Any other bond to one counts as another species, and so as another step. Whether such a layer would form, or last at a process's temperature, isn't tested here.", "the_layer_alone_in_rev-vdW-DF2": {"copies_by_their_bonds": {"F to 1 Si": 10}, "it_rebuilds_the_face": "It moves atoms of the slab by up to about 1.8 Å."}, "known_errors": ["Against 9 binding energies of H, O and small molecules on Ru, Rh and Ir, derived from measurements, the mean absolute error was 0.33 eV (29% of the mean size) in rev-vdW-DF2, 0.49 (43%) in r²SCAN+rVV10, 0.33 (29%) in optB88-vdW and 0.29 (25%) in RPBE. In rev-vdW-DF2, all of them were too strong. RPBE's error is mostly that of NH₃ and two alkanes, which it binds too weakly or not at all. In rev-vdW-DF2, 7 differences between them of over 0.2 eV (0.61 on average) were 25% off, and 100% had the right sign. So rev-vdW-DF2 missed our pass mark (0.2 eV and 25%, with differences under 50% off and 85% right in sign). Trends between faces are barely tested. No measured case had a halogen, a precursor or a large ligand, or was on Mo or a compound.", "That check is of clean faces. Among spectators only two values were checked, water's binding among O on Ru and CO's barrier to burning among O on Rh (with 0.44 of a layer, against the measured 0.5), and the mean absolute error was 0.18 eV (20% of the mean size) in rev-vdW-DF2, 0.33 (37%) in r²SCAN+rVV10, 0.18 (21%) in optB88-vdW and 0.27 (30%) in RPBE. These are too few for a pass.", "A lower arrangement may exist. A fragment that is no step's reactant has seldom had such a start.", "Of 161 random states and tops on covered faces, a search twice as long from another seed found one lower by over 0.1 eV for 29 (18%), by 1.12 eV at most, and only a higher one for 25. It found one for 1 of the 2 that had none.", "In 14 random cases with no spin in the narrower cells, VASP's r²SCAN+rVV10 gave the saddles' heights over their two ends within 0.008 eV of this program's on average (1.0% of their mean size), and 0.04 eV at worst."], "search": "The learned potential PET-MAD relaxed 128 starts, and then 64 changes to the lowest. Some were set aside, as it bonded to a spectator (19 starts); it broke up (1 start). Another learned potential relaxed the lowest again. DFT relaxed 4 of the proposed structures.", "reaction": "HF(g) → HF*", "its_energy_eV": {"covered": {"rev-vdW-DF2": -0.58, "r²SCAN+rVV10": -0.62, "optB88-vdW": -0.59, "RPBE": -0.14, "range": "0.48 eV, 99% of their mean size (0.04 eV without RPBE)", "signs": "agree"}, "clean": {"rev-vdW-DF2": -0.18, "r²SCAN+rVV10": -0.21, "optB88-vdW": -0.2, "RPBE": -0.05}}, "rise_from_the_clean_face_eV": {"rev-vdW-DF2": -0.4, "r²SCAN+rVV10": -0.41, "optB88-vdW": -0.39, "RPBE": -0.09, "range": "0.32 eV, 99% of their mean size (0.02 eV without RPBE)", "signs": "agree"}, "in_rev-vdW-DF2": {"bonded": "F to 1 Ru", "bonded_on_the_clean_face": "no bond to the slab", "bonds_to_the_slab_Å": {"F1–Ru(s)": [2.33]}, "own_bonds_Å": {"F1–H2": 0.97}, "bader_charge_e": 0.04, "bader_charges_e": {"F1": -0.69, "H2": 0.73}, "work_function_eV": {"the_layer_alone": 6.97, "with_it": 6.78}, "wavenumbers_cm-1": "135 204 226 590 855 3286", "to_the_nearest_spectators_Å": ["H2–F(l) 1.64", "F1–F(l) 2.75", "F1–F(l) 2.78"], "structure_Å": "F1 0.00 0.00 0.88; H2 -0.92 0.09 1.17; Ru(s) -0.11 0.18 -1.44; F(l) -2.51 0.21 0.84; F(l) 2.68 0.28 0.31; F(l) -1.02 2.59 0.82"}, "notes": ["HF* is bound differently on the clean face (no bond to the slab), so the two faces' values are of unlike states."], "doubts": ["Some of these results are doubtful; see the notes after them."], "notes_on_the_results": {"doubts": ["HF*, with the layer, moves an atom of the slab by about 2.33 Å, so it doesn't simply lie on the face as that was cut.", "The layer itself may not last. In rev-vdW-DF2 a structure of it in which one of the slab's atoms left its site lay 0.87 eV lower, and was set aside."]}, "run_times": ["a search for a fragment's layers with the learned potential PET-MAD (84 atoms): 1,757 s on 16 vCPUs (AMD EPYC).", "anneals by molecular dynamics, and relaxations with a learned potential, and not DFT (74 atoms): 110 s on one shared H100.", "relaxations with a learned potential, and not DFT, 2 runs (74 to 76 atoms): 2 s each on one shared H100.", "rev-vdW-DF2 relaxation of a slab in our DFT code, 9 runs (74 to 76 atoms): 67 to 176 s each on 16 vCPUs (AMD EPYC, Intel Xeon).", "rev-vdW-DF2 single point on a slab in our DFT code, with a search for lower electronic states, 5 runs (74 to 76 atoms): 16 to 258 s each on 16 vCPUs (AMD EPYC, Intel Xeon).", "a search for a fragment's poses with the learned potential PET-MAD (66 atoms): 82 s on 16 vCPUs (AMD EPYC).", "a search for a fragment's poses among spectators with the learned potential PET-MAD (76 atoms): 516 s on 16 vCPUs (AMD EPYC).", "r²SCAN+rVV10 single point on a slab in our DFT code, with a search for lower electronic states, 3 runs (74 to 76 atoms): 94 to 277 s each on 16 vCPUs (AMD EPYC, Intel Xeon).", "optB88-vdW single point on a slab in our DFT code, with a search for lower electronic states, 3 runs (74 to 76 atoms): 38 to 45 s each on 16 vCPUs (AMD EPYC).", "RPBE single point on a slab in our DFT code, with a search for lower electronic states, 3 runs (74 to 76 atoms): 28 to 83 s each on 16 vCPUs (AMD EPYC, Intel Xeon).", "rev-vdW-DF2 force constants of an adsorbate by finite differences in our DFT code (76 atoms): 89 s on 16 vCPUs (AMD EPYC)."]}